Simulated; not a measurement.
{"material": "Cu₂As on 6H-SiC(0001)", "family": "contacts to silicon carbide", "design": {"semiconductor": "6H-SiC", "face": "(0001)", "contact": "Cu2As"}, "name": "Cu₂As on 6H-SiC(0001)", "semiconductor": "6H-SiC", "semiconductor_face": "(0001)", "contact": "Cu2As", "contact_structure": "relaxed from COD 1527863", "contact_space_group": "P4/nmm", "spin": "none, so any magnetic order is left out", "terminating_element": null, "segregated_element": null, "method": "Periodic cells of alternating semiconductor and contact, each with two interfaces and its own orientation of the contact, which takes the strain. The learned potential PET-MAD chose each cell's endings and arrangement. Our DFT code then relaxed all but the semiconductor's middle in r²SCAN (PAW, 480 eV). A barrier joins r²SCAN's Fermi level to the bulk's HSE06 band edges through the electrostatic potential in that middle, with spin–orbit coupling in the valence edge. It is the named face's, and the interface energy is the mean of that face's and the opposite one's. The interface energy is against the bulk semiconductor and the strained contact, whose strain energy is the learned potential's, at the chemical potentials given, which are in the middle of any range that is left free, and against the pure element for any added atoms. That with no reservoir has each cell at the potentials that favour it least, of those that the two crystals allow. A relaxation has settled once its forces are under 0.12 eV/Å and the next step promises under 0.03 eV, or once they are under 0.35 eV/Å and two steps have gained under 0.03 eV.", "check_against_measurements": {"summary": "This method failed its comparison with measurements on such contacts. Against 8 published barriers of cleanly laid or reacted contacts on bare 6H-SiC, it was 0.39 eV off (root mean square), and 0.18 eV too high on average. Seven more, on oxygen-covered 3C-SiC, were 0.71 eV too low. Over all 15, the difference between two contacts was 0.51 eV off, which is worse than the 0.41 eV of predicting none, and had the right sign in only 12 of 23 pairs that differ by 0.2 eV or more. Most compounds, and interface energies, are unchecked. The calculated gaps are 0.11 to 0.14 eV under the measured ones in Hara's thesis (Kyoto University). So these values are this method's, and aren't known to be a real contact's.", "properties": {}}, "notes": ["on this polar face the barrier is rough, as the potential's slope in the semiconductor's middle is followed in a straight line to the face", "arsenic's chemical potential is against its layers as r²SCAN relaxed them, which lie much further apart than in grey arsenic", "every interface is clean and at 0 K; the search lets the outer 3 to 4 Å of each crystal mix, which for a reactive metal can take up most or all of the contact, as that may be only 11 Å thick", "the search is short and can miss the lowest arrangement, and the barriers have no image lowering or band bending", "the k-mesh is shifted to leave out the zone's centre, so states at a band's very edge aren't sampled; a negative barrier means that the Fermi level lies in the band, and its size is rough", "VASP supplied the band edges' small steps from the k-mesh to the true extrema, and the spin–orbit shift", "the search could add or remove outer atoms, so the element that meets the contact needn't be the one that usually ends this face"], "electron_barrier_eV": 0.94, "hole_barrier_eV": 1.97, "hse06_band_gap_eV": 2.91, "interface_energy_J_per_m2": 1.54, "interface_energy_with_no_reservoir_J_per_m2": 1.54, "values_are": "means over the cells", "cells_without_a_result": 0, "barrier_standard_error_eV": 0.19, "barrier_standard_error_is": "from the 0.27 eV by which such a contact's cells usually scatter", "chemical_potentials_against_the_elements_eV": {"Si": -0.36, "C": -0.36, "Cu": 0.01, "As": 0.01}, "cells": [{"contact_face": "(001)", "contact_strains_percent": [-0.3, -4.1], "area_angstrom2": 41.0, "formula": "C45As15Cu25Si45", "electron_barrier_eV": 0.86, "hole_barrier_eV": 2.05, "interface_energy_J_per_m2": 1.55, "rough_electron_barrier_at_the_opposite_face_eV": 1.73, "k_mesh": [6, 4, 1], "largest_force_eV_per_angstrom": 0.099, "relaxation_settled": true, "thickest_mixed_layer_angstrom": 0.0, "contact_atoms": 40, "contact_atoms_over_3.6_angstrom_from_the_semiconductors": 30, "structure_from_the_learned_potential": {"lattice_angstrom": [[0.0, 5.329, 0.0], [-7.692, -2.664, 0.0], [2.071, -1.659, 36.946]], "species": ["Cu", "Cu", "Cu", "Cu", "Cu", "Cu", "As", "As", "As", "Cu", "Cu", "C", "C", "C", "C", "C", "Si", "Si", "Si", "Si", "Si", "C", "C", "C", "C", "C", "Si", "Si", "Si", "Si", "Si", "C", "C", "C", "C", "C", "Si", "Si", "Si", "Si", "Si", "C", "C", "C", "C", "C", "Si", "Si", "Si", "Si", "Si", "C", "C", "C", "C", "C", "Si", "Si", "Si", "Si", "Si", "C", "C", "C", "C", "C", "Si", "Si", "Si", "Si", "Si", "C", "C", "C", "C", "C", "Si", "Si", "Si", "Si", "Si", "C", "C", "C", "C", "C", "Si", "Si", "Si", "Si", "Si", "C", "C", "C", "C", "C", "Si", "Si", "Si", "Si", "Si", "As", "As", "As", "Cu", "Cu", "Cu", "Cu", "Cu", "As", "As", "As", "Cu", "Cu", "Cu", "Cu", "Cu", "Cu", "As", "As", "As", "Cu", "Cu", "Cu", "Cu", "Cu", "Cu", "As", "As", "As"], "cartesian_positions_angstrom": [[-3.844, 2.197, -14.213], [-3.85, -0.466, -14.214], [-1.295, 4.861, -14.032], [-6.401, 2.197, -14.031], [-6.398, -0.442, -14.004], [-1.294, 2.221, -14.0], [0.001, 3.565, -12.434], [-2.298, 0.854, -12.33], [-5.398, -1.81, -12.329], [-4.77, 0.871, -12.274], [-2.926, 3.531, -12.272], [-0.002, 3.564, -10.413], [-6.099, -1.783, -10.396], [-1.595, 0.881, -10.395], [-4.622, 0.879, -10.293], [-3.071, 3.543, -10.292], [-0.002, 1.756, -9.878], [-6.125, 1.766, -9.777], [-1.57, 4.43, -9.776], [-4.577, -0.871, -9.718], [-3.116, 1.793, -9.717], [-7.693, -0.892, -7.945], [-6.166, 1.782, -7.876], [-1.528, 4.447, -7.875], [-4.618, -0.894, -7.832], [-3.077, 1.77, -7.831], [-1.533, 2.664, -7.255], [-6.161, 0.0, -7.256], [-7.693, -2.656, -7.254], [-3.075, -0.005, -7.224], [-4.62, 2.659, -7.224], [-6.162, 0.0, -5.352], [-3.075, -0.005, -5.333], [-4.619, 2.66, -5.333], [-0.001, 0.008, -5.352], [-1.532, 2.665, -5.352], [-0.001, 1.778, -4.722], [-4.62, -0.889, -4.724], [-6.158, 1.776, -4.724], [-1.535, 4.441, -4.724], [-3.074, 1.776, -4.724], [0.0, 1.776, -2.831], [-4.615, -0.888, -2.831], [-6.153, 1.776, -2.831], [-1.538, 4.441, -2.831], [-3.077, 1.776, -2.831], [-1.538, 0.888, -2.204], [-6.153, -1.776, -2.204], [0.0, 3.553, -2.204], [-3.077, 3.553, -2.204], [-4.615, 0.888, -2.204], [-1.538, 0.888, -0.317], [-6.153, -1.776, -0.317], [0.0, 3.553, -0.317], [-3.077, 3.553, -0.317], [-4.615, 0.888, -0.317], [-6.153, 0.0, 0.314], [-3.077, 0.0, 0.314], [-4.615, 2.664, 0.314], [0.0, 0.0, 0.314], [-1.538, 2.664, 0.314], [-6.153, 0.0, 2.206], [-3.077, 0.0, 2.206], [-4.615, 2.664, 2.206], [0.0, 0.0, 2.206], [-1.538, 2.664, 2.206], [-1.538, 0.888, 2.831], [-6.153, -1.776, 2.831], [0.0, 3.553, 2.831], [-3.077, 3.553, 2.831], [-4.615, 0.888, 2.831], [-1.538, 0.887, 4.723], [-6.15, -1.774, 4.722], [-0.002, 3.555, 4.722], [-3.077, 3.552, 4.728], [-4.615, 0.887, 4.723], [0.002, 1.778, 5.339], [-4.613, -0.886, 5.35], [-6.155, 1.777, 5.339], [-1.54, 4.442, 5.35], [-3.077, 1.772, 5.345], [-6.155, 1.78, 7.229], [-7.69, -0.885, 7.228], [-3.077, 1.77, 7.245], [-1.542, 4.444, 7.254], [-4.613, -0.884, 7.255], [-1.534, 2.658, 7.852], [-4.619, 2.658, 7.853], [-7.684, 2.674, 7.856], [-6.161, 0.01, 7.858], [-3.077, 0.002, 7.882], [-1.534, 2.65, 9.749], [-4.622, 2.652, 9.751], [-7.68, -2.649, 9.754], [-6.167, 0.016, 9.758], [-3.077, -0.0, 9.858], [-1.495, 4.428, 10.341], [-4.658, -0.899, 10.346], [-3.078, 1.81, 10.382], [-7.685, -0.886, 10.443], [-6.162, 1.782, 10.445], [-1.079, 3.944, 12.638], [-5.053, -1.372, 12.648], [-3.071, 2.386, 12.752], [-7.48, -0.761, 12.786], [-6.37, 1.936, 12.785], [-0.554, 4.7, 14.888], [-5.573, -0.642, 14.916], [-3.07, 1.774, 15.055], [-5.683, 1.849, 15.18], [-0.439, 1.85, 15.18], [-3.069, -0.739, 15.233], [-6.907, 0.535, 16.874], [-4.362, 3.204, 16.851], [-1.776, 0.535, 16.921], [-6.902, -2.134, 16.877], [-4.354, 0.534, 16.949], [-1.769, 3.206, 16.824], [-0.495, 4.516, 18.593], [-5.63, -0.812, 18.634], [-3.056, 1.892, 18.59], [-5.627, 1.878, 18.734], [-3.051, -0.841, 18.68], [-0.497, 1.881, 18.679], [-0.422, 4.548, 21.01], [-5.616, -0.788, 21.093], [-3.118, 1.88, 21.011], [-5.617, 1.889, 21.213], [-3.07, -0.786, 21.138], [-0.477, 1.872, 21.144]]}, "structure_relaxed_in_r2scan": {"lattice_angstrom": [[0.0, 5.329, 0.0], [-7.692, -2.664, 0.0], [2.08, -1.667, 36.988]], "species": ["Cu", "Cu", "Cu", "Cu", "Cu", "Cu", "As", "As", "As", "Cu", "Cu", "C", "C", "C", "C", "C", "Si", "Si", "Si", "Si", "Si", "C", "C", "C", "C", "C", "Si", "Si", "Si", "Si", "Si", "C", "C", "C", "C", "C", "Si", "Si", "Si", "Si", "Si", "C", "C", "C", "C", "C", "Si", "Si", "Si", "Si", "Si", "C", "C", "C", "C", "C", "Si", "Si", "Si", "Si", "Si", "C", "C", "C", "C", "C", "Si", "Si", "Si", "Si", "Si", "C", "C", "C", "C", "C", "Si", "Si", "Si", "Si", "Si", "C", "C", "C", "C", "C", "Si", "Si", "Si", "Si", "Si", "C", "C", "C", "C", "C", "Si", "Si", "Si", "Si", "Si", "As", "As", "As", "Cu", "Cu", "Cu", "Cu", "Cu", "As", "As", "As", "Cu", "Cu", "Cu", "Cu", "Cu", "Cu", "As", "As", "As", "Cu", "Cu", "Cu", "Cu", "Cu", "Cu", "As", "As", "As"], "cartesian_positions_angstrom": [[-3.84, 2.2, -14.239], [-3.855, -0.457, -14.262], [-1.308, 4.848, -14.01], [-6.391, 2.181, -14.016], [-6.394, -0.442, -13.978], [-1.295, 2.216, -13.992], [-0.005, 3.57, -12.411], [-2.248, 0.856, -12.298], [-5.446, -1.818, -12.298], [-4.711, 0.86, -12.286], [-2.982, 3.567, -12.287], [0.001, 3.571, -10.424], [-6.099, -1.78, -10.389], [-1.591, 0.885, -10.39], [-4.621, 0.879, -10.295], [-3.068, 3.544, -10.295], [0.001, 1.762, -9.862], [-6.119, 1.766, -9.77], [-1.571, 4.43, -9.77], [-4.572, -0.87, -9.717], [-3.117, 1.796, -9.719], [-7.692, -0.89, -7.934], [-6.166, 1.782, -7.872], [-1.526, 4.447, -7.872], [-4.616, -0.894, -7.833], [-3.076, 1.77, -7.834], [-1.533, 2.665, -7.255], [-6.158, 0.0, -7.255], [-7.692, -2.656, -7.252], [-3.074, -0.004, -7.226], [-4.618, 2.66, -7.226], [-6.16, 0.0, -5.351], [-3.074, -0.005, -5.333], [-4.618, 2.659, -5.333], [-0.0, 0.008, -5.349], [-1.532, 2.665, -5.351], [-0.0, 1.779, -4.723], [-4.618, -0.89, -4.724], [-6.157, 1.776, -4.724], [-1.535, 4.441, -4.724], [-3.074, 1.775, -4.724], [0.0, 1.776, -2.831], [-4.615, -0.888, -2.831], [-6.153, 1.776, -2.831], [-1.538, 4.441, -2.831], [-3.077, 1.776, -2.831], [-1.538, 0.888, -2.204], [-6.153, -1.776, -2.204], [0.0, 3.553, -2.204], [-3.077, 3.553, -2.204], [-4.615, 0.888, -2.204], [-1.538, 0.888, -0.317], [-6.153, -1.776, -0.317], [0.0, 3.553, -0.317], [-3.077, 3.553, -0.317], [-4.615, 0.888, -0.317], [-6.153, 0.0, 0.314], [-3.077, 0.0, 0.314], [-4.615, 2.664, 0.314], [0.0, 0.0, 0.314], [-1.538, 2.664, 0.314], [-6.153, 0.0, 2.206], [-3.077, 0.0, 2.206], [-4.615, 2.664, 2.206], [0.0, 0.0, 2.206], [-1.538, 2.664, 2.206], [-1.538, 0.888, 2.831], [-6.153, -1.776, 2.831], [0.0, 3.553, 2.831], [-3.077, 3.553, 2.831], [-4.615, 0.888, 2.831], [-1.539, 0.887, 4.721], [-6.151, -1.775, 4.721], [-0.003, 3.554, 4.72], [-3.078, 3.55, 4.726], [-4.616, 0.887, 4.72], [0.001, 1.778, 5.339], [-4.614, -0.887, 5.349], [-6.155, 1.777, 5.339], [-1.542, 4.442, 5.348], [-3.078, 1.771, 5.344], [-6.156, 1.777, 7.223], [-7.69, -0.887, 7.222], [-3.079, 1.768, 7.237], [-1.542, 4.443, 7.246], [-4.615, -0.886, 7.249], [-1.536, 2.656, 7.852], [-4.622, 2.657, 7.856], [-7.685, 2.671, 7.86], [-6.163, 0.008, 7.866], [-3.078, -0.001, 7.886], [-1.534, 2.653, 9.736], [-4.624, 2.657, 9.742], [-7.682, -2.659, 9.744], [-6.168, 0.008, 9.756], [-3.077, 0.001, 9.852], [-1.494, 4.425, 10.351], [-4.659, -0.899, 10.359], [-3.08, 1.818, 10.375], [-7.688, -0.897, 10.433], [-6.165, 1.773, 10.441], [-1.048, 3.947, 12.638], [-5.028, -1.304, 12.67], [-3.083, 2.407, 12.747], [-7.537, -0.818, 12.763], [-6.313, 1.96, 12.765], [-0.555, 4.69, 14.92], [-5.586, -0.678, 14.99], [-3.074, 1.79, 15.066], [-5.679, 1.843, 15.166], [-0.445, 1.855, 15.164], [-3.066, -0.725, 15.227], [-6.902, 0.552, 16.894], [-4.35, 3.198, 16.878], [-1.77, 0.546, 16.93], [-6.892, -2.134, 16.88], [-4.349, 0.544, 16.958], [-1.769, 3.21, 16.811], [-0.499, 4.53, 18.621], [-5.635, -0.815, 18.676], [-3.038, 1.892, 18.637], [-5.624, 1.887, 18.763], [-3.058, -0.83, 18.692], [-0.489, 1.902, 18.683], [-0.403, 4.535, 21.035], [-5.62, -0.794, 21.146], [-3.136, 1.863, 21.051], [-5.615, 1.88, 21.267], [-3.078, -0.792, 21.164], [-0.463, 1.861, 21.175]]}}, {"contact_face": "(110)", "contact_strains_percent": [4.8, -0.3], "area_angstrom2": 32.8, "formula": "C36As12Cu22Si36", "electron_barrier_eV": 1.02, "hole_barrier_eV": 1.89, "interface_energy_J_per_m2": 1.53, "rough_electron_barrier_at_the_opposite_face_eV": 1.95, "k_mesh": [6, 4, 1], "largest_force_eV_per_angstrom": 0.042, "relaxation_settled": true, "thickest_mixed_layer_angstrom": 0.0, "contact_atoms": 34, "contact_atoms_over_3.6_angstrom_from_the_semiconductors": 26, "structure_from_the_learned_potential": {"lattice_angstrom": [[0.0, 5.329, 0.0], [-6.153, 0.0, 0.0], [-1.523, -1.823, 38.109]], "species": ["Cu", "Cu", "As", "As", "Cu", "Cu", "Cu", "Cu", "As", "As", "C", "C", "C", "C", "Si", "Si", "Si", "Si", "C", "C", "C", "C", "Si", "Si", "Si", "Si", "C", "C", "C", "C", "Si", "Si", "Si", "Si", "C", "C", "C", "C", "Si", "Si", "Si", "Si", "C", "C", "C", "C", "Si", "Si", "Si", "Si", "C", "C", "C", "C", "Si", "Si", "Si", "Si", "C", "C", "C", "C", "Si", "Si", "Si", "Si", "C", "C", "C", "C", "Si", "Si", "Si", "Si", "C", "C", "C", "C", "Si", "Si", "Si", "Si", "As", "As", "Cu", "Cu", "Cu", "Cu", "As", "As", "Cu", "Cu", "Cu", "Cu", "As", "As", "Cu", "Cu", "Cu", "Cu", "As", "As", "Cu", "Cu", "Cu", "Cu"], "cartesian_positions_angstrom": [[-4.19, 3.568, -15.111], [-0.427, 0.895, -15.114], [-0.501, 3.559, -14.911], [-4.117, 0.897, -14.91], [-2.34, 4.884, -13.696], [-2.284, 2.219, -13.698], [-0.108, 3.549, -12.367], [-4.515, 0.884, -12.365], [-0.906, 0.856, -12.287], [-3.714, 3.518, -12.285], [-1.491, 0.886, -10.37], [-3.129, 3.551, -10.368], [-4.597, 0.884, -10.363], [-0.019, 3.548, -10.365], [-3.076, 1.755, -9.81], [-1.542, 4.419, -9.812], [-6.108, 1.796, -9.753], [-4.664, 4.462, -9.752], [-3.063, 1.774, -7.888], [-1.553, 4.439, -7.889], [-6.146, 1.777, -7.854], [-4.625, 4.441, -7.854], [-1.536, 2.666, -7.25], [-3.082, 0.0, -7.25], [-4.606, 2.662, -7.243], [-0.012, -0.002, -7.244], [-3.078, 5.331, -5.346], [-4.612, 2.662, -5.341], [-0.006, -0.002, -5.342], [-1.539, 2.667, -5.345], [-4.616, 4.44, -4.727], [-0.001, 1.776, -4.727], [-1.542, 4.441, -4.724], [-3.075, 1.776, -4.724], [-4.615, 4.441, -2.831], [0.0, 1.776, -2.831], [-1.538, 4.441, -2.831], [-3.077, 1.776, -2.831], [0.0, 3.553, -2.204], [-1.538, 0.888, -2.204], [-3.077, 3.553, -2.204], [-4.615, 0.888, -2.204], [0.0, 3.553, -0.317], [-1.538, 0.888, -0.317], [-3.077, 3.553, -0.317], [-4.615, 0.888, -0.317], [-3.077, 5.329, 0.314], [-4.615, 2.664, 0.314], [0.0, 0.0, 0.314], [-1.538, 2.664, 0.314], [-3.077, 5.329, 2.206], [-4.615, 2.664, 2.206], [0.0, 0.0, 2.206], [-1.538, 2.664, 2.206], [0.0, 3.553, 2.831], [-1.538, 0.888, 2.831], [-3.077, 3.553, 2.831], [-4.615, 0.888, 2.831], [-0.001, 3.554, 4.722], [-1.536, 0.89, 4.722], [-3.078, 3.552, 4.724], [-4.613, 0.888, 4.724], [-4.617, 4.44, 5.349], [0.003, 1.778, 5.344], [-1.541, 4.442, 5.344], [-3.075, 1.775, 5.349], [-1.548, 4.446, 7.234], [-6.144, 1.782, 7.234], [-4.623, 4.44, 7.248], [-3.069, 1.775, 7.248], [-1.524, 2.673, 7.857], [-0.015, 5.337, 7.857], [-3.085, 5.325, 7.871], [-4.607, 2.661, 7.871], [-1.5, 2.673, 9.749], [-0.041, 0.008, 9.749], [-4.583, 2.658, 9.792], [-3.111, 5.323, 9.793], [-4.67, 4.442, 10.371], [-3.022, 1.778, 10.37], [-6.13, 1.772, 10.435], [-1.563, 4.436, 10.436], [-5.406, 4.347, 12.653], [-2.287, 1.685, 12.655], [-5.945, 1.725, 12.806], [-1.751, 4.388, 12.81], [-3.855, 0.382, 13.978], [-3.843, 3.047, 13.98], [-5.617, 1.721, 15.344], [-2.069, 4.385, 15.344], [-1.958, 1.731, 15.327], [-5.725, 4.401, 15.337], [-3.846, 3.054, 16.59], [-3.838, 0.388, 16.591], [-5.582, 4.389, 17.941], [-2.096, 1.721, 17.934], [-5.722, 1.726, 17.907], [-1.949, 4.384, 17.906], [-3.839, 0.392, 19.217], [-3.837, 3.055, 19.217], [-5.578, 1.728, 20.465], [-2.094, 4.389, 20.463], [-5.731, 4.391, 20.572], [-1.935, 1.72, 20.569], [-3.829, 3.062, 21.832], [-3.839, 0.398, 21.834]]}, "structure_relaxed_in_r2scan": {"lattice_angstrom": [[0.0, 5.329, 0.0], [-6.153, 0.0, 0.0], [-1.525, -1.811, 38.09]], "species": ["Cu", "Cu", "As", "As", "Cu", "Cu", "Cu", "Cu", "As", "As", "C", "C", "C", "C", "Si", "Si", "Si", "Si", "C", "C", "C", "C", "Si", "Si", "Si", "Si", "C", "C", "C", "C", "Si", "Si", "Si", "Si", "C", "C", "C", "C", "Si", "Si", "Si", "Si", "C", "C", "C", "C", "Si", "Si", "Si", "Si", "C", "C", "C", "C", "Si", "Si", "Si", "Si", "C", "C", "C", "C", "Si", "Si", "Si", "Si", "C", "C", "C", "C", "Si", "Si", "Si", "Si", "C", "C", "C", "C", "Si", "Si", "Si", "Si", "As", "As", "Cu", "Cu", "Cu", "Cu", "As", "As", "Cu", "Cu", "Cu", "Cu", "As", "As", "Cu", "Cu", "Cu", "Cu", "As", "As", "Cu", "Cu", "Cu", "Cu"], "cartesian_positions_angstrom": [[-4.157, 3.55, -15.085], [-0.462, 0.883, -15.088], [-0.491, 3.543, -14.924], [-4.129, 0.879, -14.923], [-2.324, 4.877, -13.69], [-2.295, 2.212, -13.691], [-0.076, 3.542, -12.377], [-4.544, 0.878, -12.377], [-0.93, 0.863, -12.267], [-3.69, 3.527, -12.266], [-1.484, 0.891, -10.371], [-3.135, 3.556, -10.37], [-4.597, 0.884, -10.357], [-0.021, 3.548, -10.357], [-3.075, 1.76, -9.801], [-1.543, 4.425, -9.802], [-6.106, 1.798, -9.745], [-4.665, 4.462, -9.746], [-3.063, 1.776, -7.889], [-1.555, 4.44, -7.89], [-6.145, 1.778, -7.854], [-4.626, 4.443, -7.855], [-1.535, 2.669, -7.249], [-3.082, 0.005, -7.249], [-4.606, 2.665, -7.242], [-0.011, -0.0, -7.242], [-3.078, 5.334, -5.348], [-4.61, 2.666, -5.344], [-0.006, 0.001, -5.344], [-1.538, 2.67, -5.348], [-4.616, 4.443, -4.725], [0.0, 1.778, -4.725], [-1.542, 4.443, -4.723], [-3.075, 1.778, -4.723], [-4.615, 4.441, -2.831], [0.0, 1.776, -2.831], [-1.538, 4.441, -2.831], [-3.077, 1.776, -2.831], [0.0, 3.553, -2.204], [-1.538, 0.888, -2.204], [-3.077, 3.553, -2.204], [-4.615, 0.888, -2.204], [0.0, 3.553, -0.317], [-1.538, 0.888, -0.317], [-3.077, 3.553, -0.317], [-4.615, 0.888, -0.317], [-3.077, 5.329, 0.314], [-4.615, 2.664, 0.314], [0.0, 0.0, 0.314], [-1.538, 2.664, 0.314], [-3.077, 5.329, 2.206], [-4.615, 2.664, 2.206], [0.0, 0.0, 2.206], [-1.538, 2.664, 2.206], [0.0, 3.553, 2.831], [-1.538, 0.888, 2.831], [-3.077, 3.553, 2.831], [-4.615, 0.888, 2.831], [-0.002, 3.555, 4.724], [-1.536, 0.89, 4.724], [-3.08, 3.552, 4.726], [-4.612, 0.887, 4.726], [-4.618, 4.441, 5.35], [0.004, 1.78, 5.343], [-1.543, 4.444, 5.343], [-3.074, 1.776, 5.35], [-1.548, 4.445, 7.234], [-6.144, 1.781, 7.234], [-4.626, 4.44, 7.25], [-3.066, 1.776, 7.25], [-1.519, 2.674, 7.866], [-0.02, 5.339, 7.866], [-3.087, 5.325, 7.874], [-4.606, 2.661, 7.874], [-1.497, 2.672, 9.757], [-0.043, 0.008, 9.757], [-4.585, 2.658, 9.793], [-3.108, 5.323, 9.793], [-4.672, 4.44, 10.368], [-3.021, 1.776, 10.368], [-6.127, 1.768, 10.438], [-1.566, 4.432, 10.438], [-5.376, 4.365, 12.638], [-2.316, 1.699, 12.637], [-5.932, 1.726, 12.805], [-1.761, 4.391, 12.804], [-3.842, 0.386, 13.979], [-3.851, 3.051, 13.978], [-5.635, 1.722, 15.364], [-2.049, 4.385, 15.362], [-1.984, 1.745, 15.319], [-5.699, 4.412, 15.329], [-3.851, 3.056, 16.589], [-3.827, 0.391, 16.589], [-5.587, 4.387, 17.933], [-2.09, 1.721, 17.93], [-5.71, 1.711, 17.897], [-1.966, 4.373, 17.895], [-3.835, 0.392, 19.217], [-3.839, 3.057, 19.217], [-5.593, 1.724, 20.466], [-2.081, 4.387, 20.464], [-5.698, 4.381, 20.569], [-1.975, 1.714, 20.567], [-3.827, 3.06, 21.832], [-3.844, 0.396, 21.832]]}}], "run_times": ["structure search with the learned potential PET-MAD, 2 runs (106 to 130 atoms): 489 to 578 s each on 16 vCPUs (AMD EPYC, Intel Xeon).", "r²SCAN relaxation in our DFT code, 2 runs (106 to 130 atoms): 97 to 140 s each on 16 vCPUs (Intel Xeon).", "r²SCAN single point in our DFT code (130 atoms): 777 s on 16 vCPUs (Intel Xeon).", "r²SCAN single point in our DFT code (106 atoms): 136 s on 16 vCPUs (Intel Xeon)."]}